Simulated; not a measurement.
{"formula": "In2O(PO4)", "space_group": "P-1", "property": "lattice thermal conductivity", "of": {"temperature_K": 300}, "method": {"name": "the phonons' Boltzmann equation with three-phonon, four-phonon and isotope scattering, and wave-like tunnelling between branches, on forces from r²SCAN", "program": "The DFT code, phono3py 4.13 and FourPhonon 1.3, with our own scripts for the force constants", "known_error": "In our test of r²SCAN near 300 K on 44 crystals that are bonded in three dimensions, it lay typically 13% above single crystals' measured values and 50% above polycrystals', and one in ten was off by a factor of 2."}, "notes": ["The conductivity is a mean over directions, for the perfect lattice as it is at 0 K, whether or not that survives to this temperature.", "The force constants were fitted to the forces in 142 randomly displaced supercells, with Born charges found by perturbation theory with r²SCAN.", "The strongest bonds set the cubic forces' share, which says little of a loosely held atom.", "The carriers' medians are weighted by the heat that each mode carries, and that of the free path needn't be the product of the other two. These medians follow whichever modes still carry the heat, so more scattering can raise them.", "Branches are counted from the lowest at each wavevector.", "The phonons' mesh has 441 wavevectors, and a listed mode's share of the heat is that of all its equivalent wavevectors together. The modes nearest Γ also stand for the longer waves that the mesh misses, so their shares, and those of the lowest frequencies, depend on the mesh.", "Tunnelling between branches is in the conductivity, and is left out of the shares of the heat and of the medians.", "The grains' walls are taken to scatter every phonon. The values by axis within one grain have the bulk crystal's tunnelling.", "An element's sites are numbered in the order in which the structure lists them.", "Wavevectors q are in the reciprocal axes of the conventional cell.", "The remaining notes are on the crystal's structure and ground state.", "The gap in r²SCAN is typically 20 to 30% too narrow, by our tests."], "structure": {"cell": {"a": 5.259, "b": 6.368, "c": 6.832, "alpha": 107.64, "beta": 109.26, "gamma": 95.76}, "sites": [["In", "2i", 0.0693, 0.2878, 0.0127], ["In", "2i", 0.3332, 0.8689, 0.7297], ["P", "2i", 0.334, 0.3195, 0.6042], ["O", "2i", 0.1014, 0.3064, 0.3896], ["O", "2i", 0.2085, 0.1752, 0.7112], ["O", "2i", 0.2559, 0.9865, 0.0359], ["O", "2i", 0.4216, 0.7674, 0.4375], ["O", "2i", 0.4434, 0.5639, 0.7749]], "relaxed_in": "r²SCAN", "starting_structure": "a measured one from the Crystallography Open Database"}, "values": {"conductivity_W_per_m_K": 3.8, "conductivity_by_axis_W_per_m_K": {"a": 3.7, "b": 4.5, "c": 3.2}, "principal_conductivities_W_per_m_K": [3.0, 3.5, 4.9], "isotopically_pure_conductivity_W_per_m_K": 3.8, "conductivity_in_100_nm_grains_W_per_m_K": 2.7, "conductivity_by_axis_within_one_100_nm_grain_W_per_m_K": {"a": 2.6, "b": 3.2, "c": 2.2}, "frequency_below_which_heat_is_carried_in_100_nm_grains_cm-1": {"50%": 64, "90%": 217}, "percent_of_heat_by_the_lowest_three_branches_in_100_nm_grains": 62, "lattice_thermal_diffusivity_mm2_per_s": 1.6, "isochoric_heat_capacity_MJ_per_m3_K": 2.34, "heat_carriers": {"median_free_path_nm": 35, "median_speed_km_per_s": 2.7, "median_lifetime_ps": 12, "percent_of_heat_capacity_that_carries_half_the_heat": 0.65}, "frequency_below_which_heat_is_carried_cm-1": {"50%": 52, "90%": 169}, "percent_of_heat_by_frequency_cm-1": {"0 to 50": 44, "50 to 100": 35, "100 to 150": 9, "150 to 200": 5, "200 to 250": 2, "250 to 300": 1, "300 to 350": 1, "over 350": 5}, "percent_of_heat_by_branch": {"1": 26, "2": 25, "3": 21, "4": 5, "5": 2, "6": 1, "7 to 48": 19}, "modes_that_carry_the_most_heat": [{"branch": 3, "at": "q = (0, 1/7, 0)", "equivalent_wavevectors": 2, "frequency_cm-1": 51, "speed_km_per_s": 6.0, "lifetime_ps": 22, "percent_of_heat": 3.8}, {"branch": 3, "at": "q = (0, 1/7, −1/7)", "equivalent_wavevectors": 2, "frequency_cm-1": 49, "speed_km_per_s": 5.6, "lifetime_ps": 20, "percent_of_heat": 3.0}, {"branch": 1, "at": "q = (0, 0, 1/7)", "equivalent_wavevectors": 2, "frequency_cm-1": 22, "speed_km_per_s": 2.8, "lifetime_ps": 84, "percent_of_heat": 2.9}, {"branch": 3, "at": "q = (0, 0, 1/7)", "equivalent_wavevectors": 2, "frequency_cm-1": 41, "speed_km_per_s": 5.2, "lifetime_ps": 21, "percent_of_heat": 2.6}, {"branch": 2, "at": "q = (1/9, 0, 0)", "equivalent_wavevectors": 2, "frequency_cm-1": 25, "speed_km_per_s": 3.2, "lifetime_ps": 49, "percent_of_heat": 2.4}, {"branch": 3, "at": "q = (1/9, −1/7, 0)", "equivalent_wavevectors": 2, "frequency_cm-1": 55, "speed_km_per_s": 5.6, "lifetime_ps": 16, "percent_of_heat": 2.2}, {"branch": 3, "at": "q = (1/9, 0, 0)", "equivalent_wavevectors": 2, "frequency_cm-1": 42, "speed_km_per_s": 5.2, "lifetime_ps": 15, "percent_of_heat": 1.9}, {"branch": 2, "at": "q = (0, 1/7, 0)", "equivalent_wavevectors": 2, "frequency_cm-1": 26, "speed_km_per_s": 3.4, "lifetime_ps": 33, "percent_of_heat": 1.8}], "heat_capacity_weighted_anharmonic_linewidth_percent_of_frequency": 2.1, "cubic_forces_at_classical_thermal_displacements_percent_of_harmonic": 14, "four_phonon_percent_of_heat_carrying_phonons_scattering": 9, "tunnelling_percent_of_conductivity": 7}, "ground_state": {"method": "r²SCAN", "program": "dft", "energy_above_hull_meV_per_atom": 0, "magnetic_order": "none"}, "notes_on_the_results": {"notes": ["The direction of the lowest principal value lies 23° from the normal to a and b.", "The conductivity would be 9% higher without four-phonon scattering, and unchanged in the relaxation-time approximation.", "Our own correction for the longest sound waves, which phono3py's mesh samples poorly, gives 17% of the conductivity.", "Tunnelling isn't calculated again for the mean values without four-phonon scattering, with one isotope of each element and in grains, but is held at 0.27 W/(m K).", "By the fitted force constants, the lowest optical mode at Γ is 73 cm⁻¹, with 93% of its kinetic energy on In (64% on In1 and 29% on In2); and the lowest mode of the waves that double the cell, at q = (0, 1/2, 1/2), is 52 cm⁻¹, with 80% of its kinetic energy on In (41% on In1 and 39% on In2) and 15% on O.", "A separate calculation of its harmonic spectrum, by frozen waves, found no imaginary mode at its own wavevectors."]}, "run_times": {"this_property": ["Drawing of randomly displaced supercells: 3 s on 4 vCPUs (AMD EPYC).", "r²SCAN single point, 84 runs: from 7 s (80 atoms, 4 k-points) to 28 s (80 atoms, 6 k-points) on 16 vCPUs, summing to 18 min.", "r²SCAN single point, 62 runs: from 11 s (48 atoms, 4 k-points) to 37 s (64 atoms, 4 k-points) on 4 vCPUs (AMD EPYC), summing to 21 min.", "r²SCAN DFPT permittivity and Born charges with their ground state (16 atoms, 80 k-points, further k-points of its own for the field's response): 23 s on 16 vCPUs (AMD EPYC).", "phono3py and FourPhonon, phonon Boltzmann transport with three-phonon scattering and randomly sampled four-phonon processes, after a fit of force constants to given forces (16 atoms, 441 three-phonon q-points): 9.8 min on 16 vCPUs (Intel Xeon).", "Together these used 9.0 vCPU-hours."]}}